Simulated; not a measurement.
{"formula": "C8H19ClGaN", "space_group": "P-1", "property": "orbital make-up of the electronic states", "method": {"name": "r²SCAN+rVV10, with Löwdin's projections of the states", "program": "our DFT code", "known_error": "In our tests on 61 crystals, our DFT code and VASP agreed within 0.05 eV on a centre and 1 point on a share nine times in ten, but another choice of orbitals often changes a share by 10 to 60% of itself, and typically moves a centre by 0.1 eV, or by 0.3 for an early metal's d and 0.7 for a metal's p."}, "notes": ["Our DFT code projects the states on free atoms' orbitals, made orthogonal by Löwdin's method, and our own script averages over energy, so counts and shares are approximate.", "A shell's centre is the mean energy of the middle 80% of its filled states, over all its element's atoms, and its marks are the means around their 10% and 90% points. Its count includes its share of the bonds, so a formally empty shell has one too.", "What a shell has below the lowest energy that is counted, as in the 2s bands of N, O and F, is left out, so its count can be short.", "Energies are from the valence-band top, and states are counted down to −12 eV, or −17 for Ga 4s. A shell may have gaps between its marks, so its centre is a mean and needn't be a level. Weight in a distant band can pull a mark far out, and the centre too.", "The shares of the highest filled and the lowest empty state are means over any states that are degenerate with them. Those within 0.3 eV can differ, since a flatter band nearby can outweigh that state.", "The remaining notes are on the crystal's structure and ground state.", "In a crystal of molecules, the gap in r²SCAN+rVV10 was typically 35 to 45% narrower than by G₀W₀ in our tests."], "caution": "Some of these results are doubtful; see the notes after them.", "structure": {"cell": {"a": 7.412, "b": 8.759, "c": 8.881, "alpha": 85.07, "beta": 74.39, "gamma": 69.51}, "sites": [["N", "2i", 0.1579, 0.395, 0.3878], ["H", "2i", 0.0276, 0.6508, 0.7298], ["H", "2i", 0.0233, 0.8279, -0.0056], ["H", "2i", 0.1099, 0.0109, 0.6779], ["H", "2i", 0.1544, 0.6275, 0.0433], ["H", "2i", 0.1834, 0.7954, 0.1188], ["H", "2i", 0.1766, 0.4252, 0.8631], ["H", "2i", 0.1803, 0.0782, 0.3623], ["H", "2i", 0.1857, 0.0822, 0.1631], ["H", "2i", 0.1912, 0.3698, 0.146], ["H", "2i", 0.2564, -0.0141, 0.8119], ["H", "2i", 0.3063, 0.2227, 0.9078], ["H", "2i", 0.3389, 0.0468, 0.6181], ["H", "2i", 0.3756, 0.298, 0.7191], ["H", "2i", 0.3912, 0.0936, 0.2188], ["H", "2i", 0.3467, 0.6466, 0.751], ["H", "2i", 0.3792, 0.4162, 0.4813], ["H", "2i", 0.428, 0.2189, 0.4161], ["H", "2i", 0.4494, 0.5096, 0.202], ["H", "2i", 0.4851, 0.6937, 0.8618], ["Ga", "2i", 0.0114, 0.6375, 0.4015], ["C", "2i", 0.0754, 0.7517, 0.0896], ["C", "2i", 0.1012, 0.2387, 0.7698], ["C", "2i", 0.1323, 0.3171, 0.2563], ["C", "2i", 0.2067, 0.0611, 0.7153], ["C", "2i", 0.2289, 0.1327, 0.2504], ["C", "2i", 0.2474, 0.301, 0.8161], ["C", "2i", 0.3713, 0.3481, 0.3874], ["C", "2i", 0.4965, 0.6185, 0.7655], ["Cl", "2i", 0.22, 0.7462, 0.4509]], "relaxed_in": "r²SCAN+rVV10", "starting_structure": "a measured one from the Crystallography Open Database"}, "values": {"filled_shells": {"N 2p": {"electrons_per_atom": 3.8, "centre_eV": -4.11, "lower_mark_eV": -8.6, "upper_mark_eV": -0.7}, "H 1s": {"electrons_per_atom": 0.7, "centre_eV": -4.55, "lower_mark_eV": -8.7, "upper_mark_eV": -2.3}, "Ga 4s": {"electrons_per_atom": 0.9, "centre_eV": -5.51, "lower_mark_eV": -12.2, "upper_mark_eV": -1.2}, "Ga 4p": {"electrons_per_atom": 1.0, "centre_eV": -2.78, "lower_mark_eV": -7.2, "upper_mark_eV": -0.4}, "C 2p": {"electrons_per_atom": 3.1, "centre_eV": -4.4, "lower_mark_eV": -7.3, "upper_mark_eV": -2.1}, "Cl 3p": {"electrons_per_atom": 5.5, "centre_eV": -2.03, "lower_mark_eV": -4.0, "upper_mark_eV": -1.4}}, "shares_within_0.3_eV_of_the_valence_band_top_percent": {"C 2p": 41, "N 2p": 23, "H 1s": 16, "Ga 4p": 11, "Cl 3p": 4, "Ga 4s": 1, "the rest": 4}, "shares_within_0.3_eV_of_the_conduction_band_bottom_percent": {"H 1s": 30, "Ga 4s": 12, "C 2p": 12, "Ga 4p": 4, "Cl 3p": 3, "N 2p": 2, "the rest": 37}, "shares_of_the_highest_filled_state_percent": {"C 2p": 42, "N 2p": 24, "H 1s": 16, "Ga 4p": 11, "Cl 3p": 4, "Ga 4s": 1, "the rest": 3}, "shares_of_the_lowest_empty_state_percent": {"H 1s": 39, "C 2p": 12, "Ga 4s": 4, "Ga 4p": 2, "Cl 3p": 1, "N 2p": 1, "the rest": 41}}, "ground_state": {"method": "r²SCAN+rVV10", "program": "our DFT code", "energy_above_hull_meV_per_atom": 75, "magnetic_order": "none"}, "notes_on_the_results": {"notes": ["The rest of the states lies in shells that aren't named, such as most elements' outer s, or in no orbital, as between the atoms. At the lowest empty state it is so large that the named shells are a poor description.", "The remaining notes are on the crystal's structure and ground state.", "Its volume ends 6% smaller than in the measured structure from which it began. The calculation leaves out thermal and zero-point expansion."]}, "run_times": {"this_property": ["Our DFT code, r²SCAN+rVV10 single point with density of states (60 atoms, 36 k-points, 441-point k-mesh for the density of states): 2.0 min on 16 vCPUs (Intel Xeon)."]}}